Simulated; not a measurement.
{"formula": "Ca2FePt4Ge3", "space_group": "P-4m2", "property": "electric field gradients and quadrupole couplings", "method": {"name": "r²SCAN", "program": "dft", "known_error": "These runs use the DFT code's usual PAW data, as the ground state did."}, "notes": ["The gradients are for atoms at rest. Vzz is the tensor's principal value of largest size. A coupling is the size of eQVzz/h, for the isotope's tabulated quadrupole moment Q (Stone, IAEA, INDC(NDS)-0833, 2021). A site's number counts its element's sites in the structure's order.", "Spin–orbit coupling is left out, which can move the gradients at and beside Pt. In our tests it moved some heavy elements' by next to nothing, and Bi's in Bi₂Se₃ by over half.", "The gradients are those of the magnetic state, whose order, uneven filling of the orbitals or slight distortion can give a site a gradient or an asymmetry that the structure's symmetry forbids. Where it makes a site's atoms differ, the largest is given. An NQR line leaves out the hyperfine field of that order, which would split it.", "The remaining notes are on the crystal's structure and ground state.", "r²SCAN puts the magnetic metals Cr, Fe and Co too low in energy beside many of their compounds, so one that has been made can seem unstable, most of all where that element is among its competing phases.", "r²SCAN can give a metal moments that are too large, or that the real one lacks, and can choose the wrong order."], "caution": "Some of these results are doubtful; see the notes after them.", "values": {"sites": {"Ca": {"Vzz_1e21_V_per_m2": 1.12, "asymmetry": 0.62, "isotope": "43Ca", "quadrupole_coupling_size_MHz": 1.1, "highest_NQR_line_MHz": 0.227}, "Fe": {"Vzz_1e21_V_per_m2": -2.99, "asymmetry": 0.0}, "Pt1": {"Vzz_1e21_V_per_m2": 0.96, "asymmetry": 0.0, "Vzz_axis": "along c"}, "Pt2": {"Vzz_1e21_V_per_m2": 0.94, "asymmetry": 0.0, "Vzz_axis": "along c"}, "Pt3": {"Vzz_1e21_V_per_m2": 11.9, "asymmetry": 0.3, "Vzz_axis": "at right angles to c"}, "Ge1": {"Vzz_1e21_V_per_m2": -0.74, "asymmetry": 0.0, "isotope": "73Ge", "quadrupole_coupling_size_MHz": 3.52, "highest_NQR_line_MHz": 0.587}, "Ge2": {"Vzz_1e21_V_per_m2": -5.35, "asymmetry": 0.14, "isotope": "73Ge", "quadrupole_coupling_size_MHz": 25.4, "highest_NQR_line_MHz": 4.22}}}, "structure": {"cell": {"a": 4.181, "c": 10.501}, "sites": [["Ca", "2g", 0, 0.5, 0.2469], ["Fe", "1a", 0, 0, 0], ["Pt", "1c", 0.5, 0.5, 0.5], ["Pt", "1d", 0, 0, 0.5], ["Pt", "2g", 0, 0.5, 0.867], ["Ge", "1b", 0.5, 0.5, 0], ["Ge", "2g", 0, 0.5, 0.6368]], "relaxed_in": "r²SCAN", "starting_structure": "a calculated one from the Alexandria database"}, "ground_state": {"method": "r²SCAN", "program": "dft", "energy_above_hull_meV_per_atom": 32, "magnetic_order": "ferromagnetic", "kind_of_order_is_decided_in_this_method": false}, "notes_on_the_results": {"notes": ["At Pt2, a coarser mesh of k-points changes the gradient by 5%.", "By Löwdin's projections in the DFT code, Pt1's d orbitals hold 9.00 electrons, and dxy + dx²−y² − (dxz + dyz)/2 − dz² is −0.06, with z along the axis of Vzz; Pt2's d orbitals hold 9.00 electrons, and dxy + dx²−y² − (dxz + dyz)/2 − dz² is −0.06, with z along the axis of Vzz; Pt3's d orbitals hold 9.02 electrons, and dxy + dx²−y² − (dxz + dyz)/2 − dz² is −0.06, with z along the axis of Vzz. These counts move charge from anions to cations, so they compare only between sites with like neighbours, and to about 0.03 electron. A positive imbalance makes Vzz more positive, but uneven p orbitals, which aren't counted, often outweigh it.", "The gradient at Pt1, Pt2 and Pt3 is what is left of large parts that cancel.", "At Ca, Fe, Ge1 and Ge2, a coarser mesh of k-points may change the gradient by up to a quarter, or by 0.04 × 10²¹ V/m² where it is small.", "We haven't compared a gradient at Pt1, Pt2 and Pt3 with measurement, so the known error doesn't cover it.", "The remaining notes are on the crystal's structure and ground state.", "The magnetic order is undecided, since the lowest states are too close to rank with confidence."]}, "run_times": {"this_property": ["r²SCAN single point with electric field gradients (10 atoms, 2,250 k-points, spin-polarised): 3.6 min on 16 vCPUs (Intel Xeon).", "r²SCAN single point with electric field gradients on a coarser k-mesh as a check (10 atoms, 968 k-points, spin-polarised): 5.0 min on 4 vCPUs (Intel Xeon).", "r²SCAN single point (10 atoms, 576 k-points, spin-polarised): 50 s on 16 vCPUs (AMD EPYC).", "Together these used 91 vCPU-minutes."]}}